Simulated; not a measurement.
{"formula": "CsCdCl3", "space_group": "P6_3/mmc", "property": "orbital make-up of the electronic states", "method": {"name": "r²SCAN+rVV10, with Löwdin's projections of the states", "program": "our DFT code", "known_error": "In our tests on 61 crystals, our DFT code and VASP agreed within 0.05 eV on a centre and 1 point on a share nine times in ten, but another choice of orbitals often changes a share by 10 to 60% of itself, and typically moves a centre by 0.1 eV, or by 0.3 for an early metal's d and 0.7 for a metal's p."}, "notes": ["Our DFT code projects the states on free atoms' orbitals, made orthogonal by Löwdin's method, and our own script averages over energy, so counts and shares are approximate.", "A shell's centre is the mean energy of the middle 80% of its filled states, over all its element's atoms, and its marks are the means around their 10% and 90% points. Its count includes its share of the bonds, so a formally empty shell has one too.", "In our tests against measurement (in arXiv:1505.05245 and arXiv:2007.11150), r²SCAN put the d states of Zn and Cd 1.6 to 3.2 eV too high.", "Energies are from the valence-band top, and states are counted down to −17 eV. A shell may have gaps between its marks, so its centre is a mean and needn't be a level. Weight in a distant band can pull a mark far out, and the centre too.", "The shares of the highest filled and the lowest empty state are means over any states that are degenerate with them. Those within 0.3 eV can differ, since a flatter band nearby can outweigh that state.", "The empty d shell of Cs isn't projected on, so the other atoms' shares take in part of that weight.", "These states are calculated without spin–orbit coupling, which would split Cs 5p.", "The remaining notes are on the crystal's structure and ground state.", "The gap of a halide in r²SCAN+rVV10 is typically 25 to 35% too narrow, by our tests."], "caution": "Some of these results are doubtful; see the notes after them.", "values": {"filled_shells": {"Cs 5p": {"electrons_per_atom": 6.0, "centre_eV": -5.93, "lower_mark_eV": -6.0, "upper_mark_eV": -5.8}, "Cd 4d": {"electrons_per_atom": 10.0, "centre_eV": -6.61, "lower_mark_eV": -6.9, "upper_mark_eV": -5.9}, "Cl 3p": {"electrons_per_atom": 5.7, "centre_eV": -1.2, "lower_mark_eV": -3.2, "upper_mark_eV": -0.4}}, "shares_within_0.3_eV_of_the_valence_band_top_percent": {"Cl 3p": 93, "Cd 4d": 7, "the rest": 1}, "shares_within_0.3_eV_of_the_conduction_band_bottom_percent": {"Cl 3p": 12, "the rest": 88}, "shares_of_the_highest_filled_state_percent": {"Cl 3p": 92, "Cd 4d": 8}, "shares_of_the_lowest_empty_state_percent": {"Cl 3p": 9, "the rest": 91}}, "structure": {"cell": {"a": 7.378, "c": 18.387}, "sites": [["Cs", "2b", 0, 0, 0.25], ["Cs", "4f", "1/3", "2/3", 0.0858], ["Cd", "2a", 0, 0, 0], ["Cd", "4f", "1/3", "2/3", 0.6613], ["Cl", "6h", 0.5039, 0.0078, 0.25], ["Cl", "12k", 0.1659, 0.3318, 0.582]], "relaxed_in": "r²SCAN+rVV10", "starting_structure": "a measured one from the Crystallography Open Database"}, "ground_state": {"method": "r²SCAN+rVV10", "program": "our DFT code", "energy_above_hull_meV_per_atom": 0, "magnetic_order": "none"}, "notes_on_the_results": {"notes": ["The highest energy at which Cs 5p holds most of the states is −5.78 eV, and the next band begins 1.20 eV above that.", "The rest of the states lies in shells that aren't named, such as most elements' outer s, or in no orbital, as between the atoms. At the conduction-band bottom it is so large that the named shells are a poor description. Most metals' empty p shells aren't projected on, so their neighbours' counts and shares take in part of that weight."]}, "run_times": {"this_property": ["Our DFT code, r²SCAN+rVV10 single point with density of states (30 atoms, 48 k-points, 243-point k-mesh for the density of states): 70 s on 16 vCPUs (Intel Xeon)."]}}